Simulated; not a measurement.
{"formula": "Cu2InGa3", "space_group": "P-4m2", "property": "electric field gradients and quadrupole couplings", "method": {"name": "r²SCAN", "program": "dft", "known_error": "In our tests on 74 crystals, 83 quadrupole couplings of various elements lay typically 10% from the measured ones, and within 25% four times in five, though small ones can be far off."}, "notes": ["The gradients are for atoms at rest. Vzz is the tensor's principal value of largest size. A coupling is the size of eQVzz/h, for the isotope's tabulated quadrupole moment Q (Stone, IAEA, INDC(NDS)-0833, 2021). A site's number counts its element's sites in the structure's order.", "Spin–orbit coupling is left out, which can move the gradients at and beside In. In our tests it moved some heavy elements' by next to nothing, and Bi's in Bi₂Se₃ by over half."], "caution": "Some of these results are doubtful; see the notes after them.", "values": {"sites": {"Cu": {"Vzz_1e21_V_per_m2": -0.07, "asymmetry": 0.27, "Vzz_axis": "at right angles to c", "isotope": "63Cu", "quadrupole_coupling_size_MHz": 0.351, "highest_NQR_line_MHz": 0.177}, "In": {"Vzz_1e21_V_per_m2": -1.38, "asymmetry": 0.0, "isotope": "115In", "quadrupole_coupling_size_MHz": 25.8, "highest_NQR_line_MHz": 4.3}, "Ga1": {"Vzz_1e21_V_per_m2": 0.38, "asymmetry": 0.0, "isotope": "69Ga", "quadrupole_coupling_size_MHz": 1.56, "highest_NQR_line_MHz": 0.782}, "Ga2": {"Vzz_1e21_V_per_m2": 0.84, "asymmetry": 0.0, "isotope": "69Ga", "quadrupole_coupling_size_MHz": 3.48, "highest_NQR_line_MHz": 1.74}, "Ga3": {"Vzz_1e21_V_per_m2": null}}}, "structure": {"cell": {"a": 4.172, "c": 5.909}, "sites": [["Cu", "2g", 0, 0.5, 0.2668], ["In", "1a", 0, 0, 0], ["Ga", "1b", 0.5, 0.5, 0], ["Ga", "1c", 0.5, 0.5, 0.5], ["Ga", "1d", 0, 0, 0.5]], "relaxed_in": "r²SCAN", "starting_structure": "a calculated one from the Open Quantum Materials Database"}, "ground_state": {"method": "r²SCAN", "program": "dft", "energy_above_hull_meV_per_atom": 33, "magnetic_order": "none"}, "notes_on_the_results": {"notes": ["In 10²¹ V/m², Vzz comes out as −0.3 (asymmetry 0.00) at Ga3. That isn't given as a value, since it changes much with the k-points.", "At Cu, a coarser mesh of k-points changes the gradient by 42%.", "By Löwdin's projections, Cu's d orbitals hold 9.68 electrons, and dxy + dx²−y² − (dxz + dyz)/2 − dz² is 0.00, with z along the axis of Vzz. These counts move charge from anions to cations, so they compare only between sites with like neighbours, and to about 0.03 electron. A positive imbalance makes Vzz more positive, but uneven p orbitals, which aren't counted, often outweigh it.", "At In, Ga1 and Ga2, a coarser mesh of k-points may change the gradient by up to a quarter, or by 0.04 × 10²¹ V/m² where it is small."]}, "run_times": {"this_property": ["r²SCAN single point with electric field gradients (6 atoms, 3,872 k-points): 21 s on 16 vCPUs (AMD EPYC).", "r²SCAN single point with electric field gradients (6 atoms, 1,792 k-points): 33 s on 4 vCPUs (AMD EPYC).", "r²SCAN single point (6 atoms, 864 k-points): 26 s on 4 vCPUs (AMD EPYC).", "Together these used 9.5 vCPU-minutes."]}}